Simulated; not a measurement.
{"formula": "Ba4HfO6", "space_group": "R-3c", "property": "effective masses", "method": {"name": "r²SCAN without spin–orbit coupling or phonons, as the bare bands' conductivity masses, averaged over each edge's carriers at 300 K", "program": "The DFT code and BoltzTraP2 26.3.1"}, "notes": ["A carrier's mass is the harmonic mean over directions.", "The distance to the next band is the least at one k-point, among the states within 0.1 eV of the edge.", "The remaining notes are on the crystal's structure and ground state.", "The gap in r²SCAN is typically 20 to 30% too narrow, by our tests."], "caution": "Some of these results are doubtful; see the notes after them.", "values": {"electron_mass_mₑ": 3.3, "electron_masses_by_direction_mₑ": {"in the ab plane": 3.8, "along c": 2.6}, "electron_density_of_states_mass_mₑ": 3.3, "effective_density_of_conduction_states_at_300_K_per_cm3": 1.5e+20, "conduction_bottom_at": "Γ", "distance_to_the_next_conduction_band_eV": 0.28, "hole_mass_mₑ": 1.5, "hole_masses_by_direction_mₑ": {"in the ab plane": 3.1, "along c": 0.77}, "hole_density_of_states_mass_mₑ": 1.6, "effective_density_of_valence_states_at_300_K_per_cm3": 5.1e+19, "valence_top_at": "Γ", "distance_to_the_next_valence_band_eV": 0.09}, "structure": {"cell": {"a": 10.391, "c": 12.909}, "sites": [["Ba", "6a", 0, 0, 0.25], ["Ba", "18e", 0.3612, 0, 0.25], ["Hf", "6b", 0, 0, 0], ["O", "36f", 0.0229, 0.1762, 0.4043]], "relaxed_in": "r²SCAN", "starting_structure": "a calculated one from the Alexandria database"}, "ground_state": {"method": "r²SCAN", "program": "dft", "energy_above_hull_meV_per_atom": 58, "magnetic_order": "none"}, "notes_on_the_results": {"on_the_method": {"known_error": "We have no test on bands as narrow as its electrons', whose masses depend strongly on the functional, and whose real carriers often hop as small polarons, while in our tests the holes' masses of nine semiconductors were 13% off HSE06's."}}, "run_times": {"this_property": ["r²SCAN single point with band energies, 5 runs (22 atoms, 3×3×3 k-mesh): from 8 s (bands at 23 k-points) to 43 s (bands at 122 k-points) on 16 vCPUs, summing to 2.2 min.", "BoltzTraP2, band interpolation and Boltzmann transport (22 atoms, 11 bands, 244 irreducible k-points): 5 s on 4 vCPUs (Intel Xeon).", "Together these used 36 vCPU-minutes."]}}